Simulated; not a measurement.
{"formula": "Al2(SO4)(OH)3Cl·6H2O", "space_group": "C2/c", "property": "Bader charges", "method": {"name": "r²SCAN+rVV10, with Bader's analysis of the density", "program": "our DFT code", "known_error": "In our tests on over 100 crystals, our DFT code's and VASP's mean charges of an element differed by 0.01 e in the median, and by about 0.3 e at most, in perchlorates, where our DFT code's match a calculation with all the electrons."}, "notes": ["Sites are numbered by element in the order of the structure's list, and are given only where an element's atoms differ by 0.05 e or more.", "A Bader charge is not an oxidation state: in a salt it's usually smaller, and in an alloy it also counts how the atoms share the space.", "Our own script averages the atoms' charges, and gives any maximum of the density on a bond between two like atoms of a non-metal or metalloid to those atoms.", "The remaining notes are on the crystal's structure and ground state.", "The gap in r²SCAN+rVV10 is typically 20 to 30% too narrow, by our tests."], "values": {"mean_charges_e": {"Al": 2.61, "H": 0.64, "S": 4.09, "Cl": -0.72, "O": -1.4}, "charges_of_unlike_sites_e": {"H1": 0.61, "H2": 0.63, "H3": 0.62, "H4": 0.65, "H5": 0.63, "H6": 0.66, "H7": 0.66, "H8": 0.66, "O1": -1.48, "O2": -1.43, "O3": -1.42, "O4": -1.48, "O5": -1.33, "O6": -1.34, "O7": -1.36}, "mean_basin_volumes_Å3": {"Al": 3.2, "H": 1.7, "S": 3.6, "Cl": 31.7, "O": 16.3}}, "structure": {"cell": {"a": 11.848, "b": 15.985, "c": 7.348, "beta": 125.54}, "sites": [["Al", "8f", 0.1809, 0.1712, 0.3979], ["H", "4e", 0, 0.0706, 0.25], ["H", "8f", 0.0716, 0.2987, 0.4485], ["H", "8f", 0.109, 0.1534, 0.0022], ["H", "8f", 0.1149, 0.2505, 0.0426], ["H", "8f", 0.1485, 0.1034, 0.6905], ["H", "8f", 0.1912, 0.3709, 0.1854], ["H", "8f", 0.2045, 0.435, 0.7093], ["H", "8f", 0.2055, 0.4726, 0.5112], ["S", "4e", 0, 0.6021, 0.25], ["Cl", "4e", 0, 0.9315, 0.25], ["O", "4e", 0, 0.1316, 0.25], ["O", "8f", 0.0349, 0.3449, 0.9424], ["O", "8f", 0.1208, 0.4507, 0.8172], ["O", "8f", 0.1426, 0.28, 0.432], ["O", "8f", 0.1573, 0.1971, 0.1182], ["O", "8f", 0.218, 0.1239, 0.6693], ["O", "8f", 0.252, 0.4318, 0.6342]], "relaxed_in": "r²SCAN+rVV10", "starting_structure": "a calculated one from the Materials Project"}, "ground_state": {"method": "r²SCAN+rVV10", "program": "our DFT code", "energy_above_hull_meV_per_atom": 0, "magnetic_order": "none"}, "run_times": {"this_property": ["Our DFT code, r²SCAN+rVV10 single point with Bader charges (64 atoms, 75 k-points): 34 s on 16 vCPUs (AMD EPYC)."]}}